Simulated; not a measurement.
{"formula": "RbK3Au2Bi2", "space_group": "Pm", "property": "refractive index and optical absorption", "method": {"name": "r²SCAN+rVV10 by independent particles, moved to HSE06's gap, without excitons, local fields, phonons or spin–orbit coupling", "program": "dft", "known_error": "In our tests on 54 crystals with direct gaps over 1.2 eV, it missed the refractive index measured below the gap by 3% on average, while Abbe numbers were about a quarter too high, and absorption near the edge was often only half the measured."}, "notes": ["If p, d or f levels of Au and Bi form a band edge, spin–orbit coupling mixes them, which can brighten a weak or forbidden transition, though not one that parity forbids, and can shrink the spread between polarisations.", "The onsets share the error of HSE06's gap. In our tests on 56 compounds of Tl, Pb or Bi, HSE06 without spin–orbit coupling missed the measured gap by 0.5 eV on average, and was usually too wide.", "The remaining notes are on the crystal's structure and ground state.", "Without spin–orbit coupling, the gap in r²SCAN+rVV10 of a compound of Pb, Bi or Po can be far wider than the real one, as it is in PbTe and Bi₂Te₃.", "With spin–orbit coupling a gap in r²SCAN+rVV10 is usually too narrow, so it needn't be nearer the real one than the gap without."], "caution": "Some of these results are doubtful; see the notes after them.", "structure": {"cell": {"a": 6.467, "b": 6.666, "c": 6.852, "beta": 107.37}, "sites": [["Rb", "1a", 0, 0, 0], ["K", "1a", 0.3486, 0, 0.6732], ["K", "1b", 0.6631, 0.5, 0.6196], ["K", "1b", 1.0147, 0.5, 0.2912], ["Au", "2c", 0.5136, 0.2555, 0.1447], ["Bi", "1a", 0.7695, 0, 0.4291], ["Bi", "1b", 0.2392, 0.5, 0.8603]], "relaxed_in": "r²SCAN+rVV10", "starting_structure": "a calculated one from the Open Quantum Materials Database"}, "values": {"refractive_index_at_long_wavelengths": 2.92, "electronic_permittivity": 8.54, "refractive_index_at_589_nm": 4.51, "refractive_index_at_589_nm_by_polarisation": {"at 36° from c": 3.18, "along b": 4.68, "at 53° from a": 5.38}, "birefringence_at_long_wavelengths": 0.773, "birefringence_at_589_nm": 2.193, "abbe_number": null, "onset_of_direct_absorption_at_1_per_μm_eV": 1.79, "onset_above_band_gap_eV": 0.38, "onset_of_direct_absorption_at_10_per_μm_eV": 2.12, "direct_absorption_at_589_nm_per_μm": 8.3, "efficiency_of_an_ideal_solar_cell_0.5_μm_thick_by_direct_absorption_percent": 22.0}, "ground_state": {"method": "r²SCAN+rVV10", "program": "dft", "energy_above_hull_meV_per_atom": 3, "magnetic_order": "none"}, "notes_on_the_results": {"notes": ["Every transition is moved up by 0.27 eV, which makes the least direct gap 1.50 eV, as in HSE06. The band gap in HSE06 is 1.41 eV, and without phonons nothing is absorbed between the two.", "The transition across r²SCAN+rVV10's least direct gap, at Γ, is weak: its Kane energy 2|p|²/m is 0.33 eV, as a mean over polarisations. The first transition at that point whose mean Kane energy is 1 eV or more lies 0.68 eV higher.", "Some polarisation reaches 1 per μm at 1.59 eV, and at 1.93 eV all of them do, a spread of 0.35 eV. The first polarisation lies at 6° from c and the last at 34° from a, 80° apart.", "Up to 8 eV, the mean ε₂, smoothed by 0.1 eV, has a peak of 20 at 2.6 eV.", "Light of 589 nm lies above the direct gap, so the index there is the real part of a complex one, which we haven't tested and which can change fast with the wavelength. The mean index rises by 0.2074 from 656 to 486 nm, for an Abbe number of 17.0, which doesn't count, since the crystal absorbs at or near those wavelengths.", "Sunlight (AM1.5G) offers 32.6 mA/cm² above the band gap of 1.41 eV, of which a film 500 nm thick on a mirror, with no reflection at its front, absorbs 21.8 by direct transitions. With only the radiative loss of a perfect absorber with that gap, a film's efficiency would be 22.0%.", "Spin–orbit coupling, which is left out, narrows the least direct gap by 0.05 eV, and may move the onsets by as much."]}, "run_times": {"this_property": ["HSE06 single point with band energies (8 atoms, 48 k-points, bands at 7 k-points): 25 s on 16 vCPUs (Intel Xeon).", "r²SCAN+rVV10 single point with independent-particle optics (8 atoms, 72 k-points, 36-point k-mesh for the optics, 101 bands, k·p interpolation between the k-points): 88 s on 4 vCPUs (Intel Xeon).", "r²SCAN+rVV10 single point with independent-particle optics (8 atoms, 72 k-points, 1 k-point for the optics, 14 empty bands): 64 s on 4 vCPUs (Intel Xeon).", "Together these used 17 vCPU-minutes."]}}